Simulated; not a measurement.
{"formula": "KYHg2F8", "space_group": "Pmmm", "property": "spin–orbit splittings at the band edges", "method": {"name": "r²SCAN with spin–orbit coupling", "program": "dft", "known_error": "In our tests on 11 semiconductors with no atom heavier than tellurium, r²SCAN's split-off energies were typically 5% under the measured ones (in Carrier and Wei, arXiv:cond-mat/0403409), while its gaps are usually too narrow, and its spin splittings have had only one test against measurement (Sakano et al., arXiv:1205.3005)."}, "notes": ["The bands, and so the gap, were made self-consistent with spin–orbit coupling, with no atom moved.", "The crystal has an inversion, which with time reversal keeps every level twofold, so no band's spins are split.", "Coordinates of k are in the reciprocal axes of the conventional cell.", "The remaining notes are on the crystal's structure and ground state.", "The gap of a halide in r²SCAN is typically 25 to 35% too narrow, by our tests.", "With spin–orbit coupling a gap in r²SCAN is usually too narrow, so it needn't be nearer the real one than the gap without."], "structure": {"cell": {"a": 3.974, "b": 5.644, "c": 7.902}, "sites": [["K", "1a", 0, 0, 0], ["Y", "1c", 0, 0, 0.5], ["Hg", "2t", 0.5, 0.5, 0.2398], ["F", "2o", 0.5, 0.272, 0], ["F", "2p", 0.5, 0.2242, 0.5], ["F", "4u", 0, 0.2545, 0.2832]], "relaxed_in": "r²SCAN", "starting_structure": "a calculated one from the Alexandria database"}, "values": {"r²SCAN_gap_without_the_coupling_eV": 2.79, "r²SCAN_gap_with_the_coupling_eV": 2.66, "valence_top_at": "zone-boundary point k = (0.5, 0, 0)", "conduction_bottom_at": "Γ", "valence_spin_splitting_meV": 0, "valence_spin_splitting_coefficient_α_eV_Å": 0, "conduction_spin_splitting_meV": 0, "conduction_spin_splitting_coefficient_α_eV_Å": 0}, "ground_state": {"method": "r²SCAN", "program": "dft", "energy_above_hull_meV_per_atom": 44, "magnetic_order": "none"}, "notes_on_the_results": {"notes": ["Without the coupling, neither edge is a threefold level that lies clear of the other bands, so no split-off energy is given."]}, "run_times": {"this_property": ["r²SCAN+SOC single point with band energies (12 atoms, 48 k-points, with a search for the band edges over many further k-points): 10 s on 16 vCPUs (Intel Xeon)."]}}